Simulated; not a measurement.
{"formula": "NbSe2", "space_group": "P-6m2", "property": "orbital make-up of the electronic states", "method": {"name": "r²SCAN+rVV10, with Löwdin's projections of the states", "program": "our DFT code", "known_error": "In our tests on 61 crystals, our DFT code and VASP agreed within 0.05 eV on a centre and 1 point on a share nine times in ten, but another choice of orbitals often changes a share by 10 to 60% of itself, and typically moves a centre by 0.1 eV, or by 0.3 for an early metal's d and 0.7 for a metal's p."}, "notes": ["Our DFT code projects the states on free atoms' orbitals, made orthogonal by Löwdin's method, and our own script averages over energy, so counts and shares are approximate.", "A shell's centre is the mean energy of the middle 80% of its filled states, over all its element's atoms, and its marks are the means around their 10% and 90% points. Its count includes its share of the bonds, so a formally empty shell has one too.", "Energies are from the Fermi level, and states are counted down to −17 eV. A shell may have gaps between its marks, so its centre is a mean and needn't be a level. Weight in a distant band can pull a mark far out, and the centre too.", "Densities of states are of both spins, and are converged to about 5%, except beside narrow peaks and in dips. Those at the Fermi level are averaged over about 0.1 eV, so beside a steep edge they take in its tail.", "The rest of the states lies in shells that aren't named, such as most elements' outer s, or in no orbital, as between the atoms. Most metals' empty p shells aren't projected on, so their neighbours' counts and shares take in part of that weight.", "These states are calculated without spin–orbit coupling, which would split Se 4p.", "The remaining notes are on the crystal's structure and ground state.", "r²SCAN+rVV10 can give a metal moments that are too large, or that the real one lacks, and can choose the wrong order."], "caution": "The crystal's structure or ground state is in some doubt; see the notes after the results.", "values": {"filled_shells": {"Nb 4d": {"electrons_per_atom": 4.1, "centre_eV": null, "lower_mark_eV": null, "upper_mark_eV": -0.7}, "Se 4p": {"electrons_per_atom": 4.3, "centre_eV": -3.05, "lower_mark_eV": -5.0, "upper_mark_eV": -1.3}}, "states_at_the_fermi_level_per_eV_per_atom": 0.34, "mean_states_per_eV_per_atom_in_ranges_from_the_fermi_level": {"−1.5 to 0 eV": 0.5, "−0.3 to 0 eV": 0.17, "0 to 0.3 eV": 0.61, "0 to 1.5 eV": 0.23}, "shares_at_the_fermi_level_percent": {"Nb 4d": 75, "Se 4p": 19, "the rest": 6}, "states_at_the_fermi_level_per_eV_per_atom_of_its_element": {"Nb 4d": 0.77, "Se 4p": 0.099}}, "structure": {"cell": {"a": 3.474, "c": 25.707}, "sites": [["Nb", "1a", 0, 0, 0], ["Nb", "1d", "1/3", "2/3", 0.5], ["Nb", "2g", 0, 0, 0.2487], ["Se", "2g", 0, 0, 0.4351], ["Se", "2h", "1/3", "2/3", 0.0648], ["Se", "2i", "2/3", "1/3", 0.184], ["Se", "2i", "2/3", "1/3", 0.3137]], "relaxed_in": "r²SCAN+rVV10", "starting_structure": "a measured one from the Crystallography Open Database"}, "ground_state": {"method": "r²SCAN+rVV10", "program": "our DFT code", "energy_above_hull_meV_per_atom": 0, "magnetic_order": "ferromagnetic", "kind_of_order_is_decided_in_this_method": false}, "notes_on_the_results": {"notes": ["Part of Nb 4d lies far down, among the s bands, which pull its lower mark down to −8.2 eV, and can pull its centre too, which comes out at −2.94 eV, so neither is given as a value.", "Within 1.5 eV of the Fermi level the density of states, per eV and atom and averaged over about 0.1 eV, is highest (1.05) at the lower end of that range. Within 1.5 eV of the Fermi level it is lowest (0.032) at +1.15 eV.", "The remaining notes are on the crystal's structure and ground state.", "The magnetic order is undecided, since the lowest states are too close to rank with confidence."]}, "run_times": {"this_property": ["Our DFT code, r²SCAN+rVV10 single point with density of states (12 atoms, 432 k-points, 1,452-point k-mesh for the density of states, spin-polarised): 3.3 min on 16 vCPUs (Intel Xeon)."]}}